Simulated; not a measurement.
{"formula": "Hf5Co4Pd", "space_group": "P4/mmm", "property": "magnetic moments under pressure", "method": {"name": "r²SCAN, from cells of slightly less and more volume with the shape and atoms relaxed, at 0 K", "program": "dft", "known_error": "In our tests of r²SCAN on three strongly magnetic metals, the net moment's fall with pressure was within 12% of the measured one in two of them, but three times too small in YFe₂, and in 29 crystals whose d ln m/d ln V was 1 or more, another meta-GGA found no magnetic order in half, and typically differed by a factor of two in the rest."}, "notes": ["The values leave out spin–orbit coupling.", "The remaining notes are on the crystal's structure and ground state.", "r²SCAN puts the magnetic metals Cr, Fe and Co too low in energy beside many of their compounds, so one that has been made can seem unstable, most of all where that element is among its competing phases.", "r²SCAN can give a metal moments that are too large, or that the real one lacks, and can choose the wrong order."], "structure": {"cell": {"a": 3.178, "c": 16.212}, "sites": [["Hf", "1a", 0, 0, 0], ["Hf", "2g", 0, 0, 0.1949], ["Hf", "2g", 0, 0, 0.3903], ["Co", "2h", 0.5, 0.5, 0.0979], ["Co", "2h", 0.5, 0.5, 0.2932], ["Pd", "1d", 0.5, 0.5, 0.5]], "relaxed_in": "r²SCAN", "starting_structure": "a calculated one from the Alexandria database"}, "values": {"log_moment_slope_with_log_volume": 1.56, "hydrostatic_bulk_modulus_GPa": 152}, "ground_state": {"method": "r²SCAN", "program": "dft", "energy_above_hull_meV_per_atom": 22, "magnetic_order": "antiferromagnetic"}, "notes_on_the_results": {"notes": ["With 2% less and more volume (steps of 0.02 in ln V), and the shape and atoms relaxed, in the same magnetic order, the pressure changes by +3.15 and −2.92 GPa, which is a bulk modulus of 152 GPa. Each 1% of volume changes a by 0.35% and c by 0.30%.", "The integral of the spin density's size, which is 0.79 μB per atom, changes by −3.17% when squeezed and by +3.07% when stretched, so d ln m/d ln V is 1.56."]}, "run_times": {"this_property": ["r²SCAN relaxation in a fixed cell, 7 runs (20 atoms, 256 k-points, spin-polarised): from 79 s to 4.1 min (both of those: 2 steps) on 16 vCPUs, summing to 17 min."]}}